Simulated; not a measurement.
{"formula": "Cu2CdSnSe2S2", "space_group": "Fmm2", "property": "dielectric response", "method": {"name": "r²SCAN perturbation theory, at 0 K", "program": "dft", "known_error": "In our tests against measurements, in r²SCAN, electronic permittivities were typically 5% off (81 crystals)."}, "notes": ["The values leave out spin–orbit coupling.", "The remaining notes are on the crystal's structure and ground state.", "r²SCAN puts Cu's and Ag's filled d levels too high, so such a compound's gap is typically 0.6 to 1.1 eV too narrow, and can close."], "caution": "Some of these results are doubtful; see the notes after them.", "values": {"static_permittivity": null, "electronic_permittivity": null, "ionic_permittivity": null, "refractive_index": null, "principal_refractive_indices": null, "birefringence": null, "reflectance_below_the_gap": null, "electronic_polarisability_Å3_per_formula_unit": null, "static_permittivity_tensor": null, "electronic_permittivity_tensor": null, "born_charges_e": null, "infrared_active_frequencies_cm-1": null, "permittivity_that_each_adds": null, "other_optical_frequencies_cm-1": null, "highest_polar_longitudinal_frequency_cm-1": null}, "structure": {"cell": {"a": 8.08, "b": 8.071, "c": 11.194}, "sites": [["Cu", "8b", 0.25, 0.25, 0], ["Cd", "4a", 0, 0, 0.2282], ["Sn", "4a", 0, 0, 0.7345], ["Se", "8d", 0.2464, 0, 0.8776], ["S", "8c", 0, 0.2393, 0.5976]], "relaxed_in": "r²SCAN", "starting_structure": "a calculated one from the Open Quantum Materials Database"}, "ground_state": {"method": "r²SCAN", "program": "dft", "energy_above_hull_meV_per_atom": 20, "magnetic_order": "none"}, "notes_on_the_results": {"notes": ["The k-mesh may be coarse for the vibrations. It wasn't refined further, since a small error in their forces would change the static permittivity by under 4%.", "The numbers that follow are only as calculated, and are too unsure to count as results. In r²SCAN the least direct gap is only 0.19 eV, under our limit of 0.3 eV, below which the response to a field may not be converged.", "Electronic permittivity ε∞, with the ions held: 11.31 along a, 11.08 along b and 12.44 along c, with a mean of 11.61. Well below the gap and above the vibrations, the mean gives a refractive index of 3.407, and the birefringence is 0.199. The least direct gap is only 0.19 eV in r²SCAN, whose gaps are usually too narrow, so the electronic permittivity and the figures that follow from it may be too large. In our tests r²SCAN's ε∞ was 7% above measurement in GaAs, but 29% in Cu₂O, whose band edge has d states.", "Born charges in e, as means over directions: Cu +1.02, Cd +2.37 (principal values +2.03, +2.52 and +2.58), Sn +3.01, Se −1.66 (principal values −2.34, −1.66 and −0.99), S −2.05 (principal values −2.90, −1.92 and −1.33). For a shift and a field along c they are +0.95, +2.03, +3.27, −1.66 and −1.94.", "Static permittivity, with the ions free and the cell held: 14.6 along a, 14.6 along b and 14.8 along c, with a mean of 14.7. Of the 3.05 that the ions add to the mean permittivity, 0.48 comes from the vibration at 177 cm⁻¹ (kinetic energy 68% Se, 20% Cd and 10% Cu), 0.47 from that at 251 cm⁻¹ (84% S) and 0.37 from that at 165 cm⁻¹ (52% Se and 45% Cu). The lowest vibration that adds 0.1 or more is at 55 cm⁻¹ (45% Cu, 32% Cd, 12% Se and 11% S), and adds 0.17. The polar vibrations' mean frequency, weighted by what each adds and taken over inverse squares, is 150 cm⁻¹. That leaves out those under 55 cm⁻¹, which together add only 0.02.", "Optical vibrations at Γ, without the longitudinal shift, run from 52 to 314 cm⁻¹, and number 21. The lowest optical vibration's kinetic energy is 37% Cd, 30% Cu and 18% Se, and the highest one's 86% S and 12% Sn. With the field that a long polar wave brings, the highest frequency in any direction is 323 cm⁻¹."]}, "run_times": {"this_property": ["r²SCAN DFPT Γ-point phonons, permittivity and Born charges with their ground state (8 atoms, 200 k-points, 10×10×10 k-mesh for the density and further k-points of its own for the field's response): 1.9 min on 16 vCPUs (AMD EPYC)."]}}